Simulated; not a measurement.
{"formula": "C6H2Cl3OTl", "space_group": "C2/c", "property": "surface energy and band edges", "of": {"face": "(0 0 1)", "termination": "H, with Cl at 0.22 Å beneath it as cut"}, "method": {"name": "r²SCAN+rVV10 on a slab, with HSE06 for the band edges that are marked so", "program": "dft", "known_error": "In our tests on ten faces, ionisation energies were on average 0.4 eV off in HSE06 and 0.8 in r²SCAN, and up to 1.1 and 1.7 too low (MgO), and seven faces' affinities 0.3 and 0.4 eV off on average, and up to 0.9 and 1.2; the surface energy is untested."}, "notes": ["Layers, chains or molecules can stay where the learned potential left them, with forces under the limit, so the outer atoms' moves are unsure.", "The cut breaks no bond between nearest neighbours.", "The slab is bare and stoichiometric. A learned potential (PET-OMat) chose its cut and starting positions, from which r²SCAN+rVV10 relaxed it, with its middle held. A reconstruction may have been missed.", "The remaining notes are on the crystal's structure and ground state.", "The gap in r²SCAN+rVV10 is typically 20 to 30% too narrow, by our tests.", "With spin–orbit coupling a gap in r²SCAN+rVV10 is usually too narrow, so it needn't be nearer the real one than the gap without."], "caution": "The crystal's structure or ground state is in some doubt; see the notes after the results.", "structure": {"cell": {"a": 30.305, "b": 3.744, "c": 16.165, "beta": 121.79}, "sites": [["Tl", "8f", 0.0125, 0.2153, 0.1179], ["H", "8f", 0.1813, 0.3547, 0.9444], ["H", "8f", 0.2141, 0.2658, 0.7222], ["C", "8f", 0.0995, 0.3952, 0.0327], ["C", "8f", 0.1188, 0.3385, 0.9706], ["C", "8f", 0.1371, 0.4572, 0.6238], ["C", "8f", 0.1692, 0.409, 0.9952], ["C", "8f", 0.1878, 0.3807, 0.6514], ["C", "8f", 0.2035, 0.4502, 0.5866], ["O", "8f", 0.0516, 0.326, 0.0074], ["Cl", "8f", 0.0756, 0.1749, 0.8539], ["Cl", "8f", 0.1187, 0.3571, 0.7064], ["Cl", "8f", 0.2331, 0.1468, 0.3789]], "relaxed_in": "r²SCAN+rVV10", "starting_structure": "a measured one from the Crystallography Open Database", "slab": {"atoms": 104, "thickness_A": 27.5, "surface_cell": {"a": 3.74, "b": 15.27, "gamma": 97.0}}}, "values": {"surface_energy_J_per_m2": 0.13, "ionisation_energy_eV": 5.18, "electron_affinity_eV": 2.44, "ionisation_energy_hse06_eV": 5.53, "electron_affinity_hse06_eV": 2.17, "gap_at_face_eV": 2.74, "tensile_surface_stress_averaged_over_directions_N_per_m": 0.1, "outer_atoms_move_out_from_slab_middle_A": {"H": 0.07}}, "ground_state": {"method": "r²SCAN+rVV10", "program": "dft", "energy_above_hull_meV_per_atom": 316, "magnetic_order": "none"}, "notes_on_the_results": {"notes": ["The values leave out spin–orbit coupling, which takes the crystal's gap from 2.74 to 2.53 eV, and can move both band edges.", "The remaining notes are on the crystal's structure and ground state.", "The ground state's band edges weren't searched for again with spin–orbit coupling, so its gap with that may be too wide."]}, "run_times": {"this_property": ["The learned potential PET-OMat, first guess at the structure, which DFT may not use (52 atoms): 20 s on 4 vCPUs (AMD EPYC).", "The learned potential PET-OMat, screening and relaxations of candidate slabs, 4 runs: from 4.0 min (at most 128 atoms, 1 face) to 15 min (at most 200 atoms, 6 faces) on 16 vCPUs (AMD EPYC), summing to 38 min.", "r²SCAN+rVV10 relaxation in a fixed cell, 8 runs (cell with vacuum): from 27 s (52 atoms, 10 k-points, 11 steps) to 2.9 min (104 atoms, 10 k-points, 10 steps) on 16 vCPUs, summing to 12 min.", "r²SCAN+rVV10 single point, 15 runs: from 8 s (52 atoms, 18 k-points) to 79 s (156 atoms, 6 k-points, cell with vacuum) on 16 vCPUs, summing to 7.7 min.", "r²SCAN+rVV10 single point with band energies, 5 runs: from 21 s (52 atoms, 20 k-points, bands at 1 k-point) to 4.9 min (156 atoms, 6 k-points, bands at 15 k-points, cell with vacuum) on 16 vCPUs (Intel Xeon), summing to 13 min.", "HSE06 single point with band energies (52 atoms, 12 k-points, bands at 3 k-points): 60 s on 32 vCPUs (Intel Xeon).", "HSE06 single point, 4 runs (4 k-points, cell with vacuum): from 28 s (52 atoms) to 2.6 min (104 atoms) on 16 vCPUs, summing to 6.0 min.", "Together these used 21 vCPU-hours.", "These runs were for 4 cuts of its faces together."]}}